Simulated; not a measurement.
{"material": "Li(110) on TiB(210) (FeB structure)", "family": "metal films on borides", "design": {"metal": "Li(110)", "substrate": "TiB(210)"}, "interface": "Li(110) on TiB(210) (FeB structure)", "metal_structure": "bcc", "model": "A clean film on a clean face, at 0 K. It is strained to a common cell with at least six of its atoms to a layer, and never to a smaller one or a multiple of that, even where the two lattices match, so it usually meets the face at many different sites. The work of adhesion is the work to part them, or twice the metal's surface energy if that is less. The contact angle follows from it by the Young–Dupré equation.", "method": "r²SCAN+rVV10 with PAW at 450 eV, in the DFT code. The learned potential PET-MAD searched for the face's reconstruction and the film's placing, and DFT relaxed the lowest that it found, with the ceramic's lower half held and the film's outer layers rigid. There is no dipole correction. Each material's crystal and surface energy, and an insulator's band edges, were calculated once beforehand, and aren't among this design's timed runs.", "check_against_measurements": {"summary": "The work of adhesion was compared with published wetting, mostly read at second hand (Samsonov 1973, Passerone 2006 and 2007, and others). Nearly all is of liquid drops, whose works were divided by 0.78, the median ratio of the liquids' measured tensions to the calculated surface energies. On 18 pairs, changes were 1.21 J/m² off, against 1.36 for predicting none. All 18 were calculated to wet fully, though 13 were measured at over 90°, perhaps on oxidised faces. Each value is then twice the metal's surface energy, whatever the substrate. With one disputed pair, Cu on TiB₂, the method is no better than predicting no change. The height is unchecked. Those pairs are all on TiB₂, ZrB₂ and HfB₂, so the other borides are unchecked, as are films of Sb, Bi and compounds.", "properties": {"work of adhesion": {"bar": "missed, with an error in a change of 1.21 J/m² where at most 0.45 was allowed, and 55% of signs right where 80% were needed", "least_change_taken_as_resolved": "1.3 J/m²"}}}, "caution": "Some of these results are doubtful; see the notes after them.", "work_of_adhesion_J_per_m2": 1.1, "work_to_part_J_per_m2": 1.99, "work_to_part_before_sides_relax_J_per_m2": 2.34, "work_to_part_by_PET_MAD_J_per_m2": 1.76, "given_back_as_sides_relax_J_per_m2": {"film": 0.32, "ceramic": 0.03}, "contact_angle_degrees": 0, "metal_surface_energy_J_per_m2": 0.55, "ceramic_surface_energy_mean_of_both_faces_J_per_m2": 3.15, "first_layer_above_highest_ceramic_atom_angstrom": 1.81, "first_layer_to_nearest_ceramic_atom": {"Li–B": {"least_angstrom": 2.21, "mean_angstrom": 2.35, "film_atoms": 9, "film_atoms_near_the_least": 8, "near_means_within_angstrom": 0.35}, "Li–Ti": {"least_angstrom": 2.84, "mean_angstrom": 2.9, "film_atoms": 9, "film_atoms_near_the_least": 9, "near_means_within_angstrom": 0.35}}, "in_the_top_angstrom_of_a_cell_of_the_bare_face": "4 B and 4 Ti", "area_angstrom2": 78.4, "film_principal_strains": [0.0121, 0.0082], "angle_as_laid_between_film_shortest_in_plane_bond_and_face_shortest_repeat_degrees": 0.0, "k_mesh": [3, 3, 1], "crystals": ["TiB is indexed in Pnma, with a = 6.091 Å, b = 3.044 Å, c = 4.550 Å, as DFT relaxed it. It started from the Crystallography Open Database's entry 9008946, which PET-MAD relaxed first."], "structure_relaxed_by_PET_MAD": {"cell_angstrom": [[-8.612, 0.0, 0.0], [0.0, -9.1, 0.0], [0.0, 0.0, 27.479]], "elements": ["B", "B", "B", "B", "Ti", "Ti", "Ti", "Ti", "Ti", "Ti", "Ti", "Ti", "B", "B", "B", "B", "B", "B", "B", "B", "Ti", "Ti", "Ti", "Ti", "Ti", "Ti", "Ti", "Ti", "B", "B", "B", "B", "B", "B", "B", "B", "Ti", "Ti", "Ti", "Ti", "Ti", "Ti", "Ti", "Ti", "B", "B", "B", "B", "B", "B", "B", "B", "Ti", "Ti", "Ti", "Ti", "Ti", "Ti", "Ti", "Ti", "B", "B", "B", "B", "Li", "Li", "Li", "Li", "Li", "Li", "Li", "Li", "Li", "Li", "Li", "Li", "Li", "Li", "Li", "Li", "Li", "Li", "Li", "Li", "Li", "Li", "Li", "Li", "Li", "Li", "Li", "Li", "Li", "Li", "Li", "Li", "Li", "Li", "Li", "Li"], "positions_angstrom": [[-2.519, -2.766, 5.5], [-2.519, -7.316, 5.5], [-6.825, -4.058, 5.5], [-6.825, -8.608, 5.5], [-4.529, -3.98, 5.612], [-4.529, -8.53, 5.612], [-0.222, -2.845, 5.612], [-0.222, -7.394, 5.612], [-1.956, -0.565, 6.034], [-1.956, -5.115, 6.034], [-6.262, -1.71, 6.034], [-6.262, -6.26, 6.034], [-3.867, -1.845, 6.2], [-3.867, -6.395, 6.2], [-8.173, -0.43, 6.2], [-8.173, -4.98, 6.2], [-4.717, -2.724, 7.527], [-4.717, -7.274, 7.527], [-0.411, -4.101, 7.527], [-0.411, -8.651, 7.527], [-6.681, -3.989, 7.739], [-6.681, -8.539, 7.739], [-2.375, -2.836, 7.739], [-2.375, -7.386, 7.739], [-4.078, -0.557, 8.168], [-4.078, -5.107, 8.168], [-8.384, -1.718, 8.168], [-8.384, -6.268, 8.168], [-1.742, -0.454, 8.35], [-1.742, -5.004, 8.35], [-6.048, -1.82, 8.35], [-6.048, -6.37, 8.35], [-6.852, -2.735, 9.707], [-6.85, -7.278, 9.699], [-2.55, -4.096, 9.7], [-2.548, -8.644, 9.693], [-0.213, -3.995, 9.9], [-0.211, -8.543, 9.892], [-4.523, -2.834, 9.903], [-4.519, -7.378, 9.899], [-6.23, -0.561, 10.312], [-6.225, -5.11, 10.347], [-1.926, -1.716, 10.302], [-1.919, -6.266, 10.314], [-3.881, -0.458, 10.513], [-3.879, -5.006, 10.531], [-8.183, -1.826, 10.523], [-8.178, -6.37, 10.518], [-4.705, -4.115, 11.921], [-4.705, -8.675, 11.888], [-0.42, -2.702, 11.898], [-0.384, -7.26, 11.89], [-2.337, -3.995, 12.002], [-2.334, -8.531, 11.98], [-6.648, -2.827, 12.028], [-6.631, -7.388, 12.0], [-8.352, -0.564, 12.42], [-8.357, -5.113, 12.417], [-4.038, -1.709, 12.437], [-4.029, -6.27, 12.442], [-1.771, -1.718, 12.552], [-1.733, -6.332, 12.582], [-6.062, -0.508, 12.577], [-6.06, -5.046, 12.671], [-10.822, -5.667, 14.713], [-7.245, -4.17, 14.836], [-13.212, -3.881, 14.258], [-10.659, -9.557, 14.59], [-8.812, -7.393, 14.231], [-14.618, -6.391, 14.721], [-9.513, -2.797, 14.276], [-6.7, -10.253, 14.704], [-13.285, -8.634, 14.189], [-12.339, -4.714, 17.082], [-9.363, -3.804, 17.068], [-6.458, -2.669, 17.198], [-12.053, -7.686, 16.788], [-9.151, -6.776, 17.113], [-6.466, -5.624, 17.347], [-12.337, -10.824, 16.635], [-9.024, -9.839, 16.916], [-6.286, -8.561, 17.118], [-10.681, -5.675, 19.523], [-7.81, -4.664, 19.523], [-13.552, -3.652, 19.523], [-10.681, -8.708, 19.523], [-7.81, -7.697, 19.523], [-13.552, -6.686, 19.523], [-10.681, -2.641, 19.523], [-7.81, -10.73, 19.523], [-13.552, -9.719, 19.523], [-12.117, -4.664, 21.979], [-9.246, -3.652, 21.979], [-6.375, -2.641, 21.979], [-12.117, -7.697, 21.979], [-9.246, -6.686, 21.979], [-6.375, -5.675, 21.979], [-12.117, -10.73, 21.979], [-9.246, -9.719, 21.979], [-6.375, -8.708, 21.979]]}, "structure_relaxed_by_DFT": {"cell_angstrom": [[-8.612, 0.0, 0.0], [0.0, -9.1, 0.0], [0.0, 0.0, 27.479]], "elements": ["B", "B", "B", "B", "Ti", "Ti", "Ti", "Ti", "Ti", "Ti", "Ti", "Ti", "B", "B", "B", "B", "B", "B", "B", "B", "Ti", "Ti", "Ti", "Ti", "Ti", "Ti", "Ti", "Ti", "B", "B", "B", "B", "B", "B", "B", "B", "Ti", "Ti", "Ti", "Ti", "Ti", "Ti", "Ti", "Ti", "B", "B", "B", "B", "B", "B", "B", "B", "Ti", "Ti", "Ti", "Ti", "Ti", "Ti", "Ti", "Ti", "B", "B", "B", "B", "Li", "Li", "Li", "Li", "Li", "Li", "Li", "Li", "Li", "Li", "Li", "Li", "Li", "Li", "Li", "Li", "Li", "Li", "Li", "Li", "Li", "Li", "Li", "Li", "Li", "Li", "Li", "Li", "Li", "Li", "Li", "Li", "Li", "Li", "Li", "Li"], "positions_angstrom": [[-2.519, -2.766, 5.5], [-2.519, -7.316, 5.5], [-6.825, -4.058, 5.5], [-6.825, -8.608, 5.5], [-4.529, -3.98, 5.612], [-4.529, -8.53, 5.612], [-0.222, -2.845, 5.612], [-0.222, -7.394, 5.612], [-1.956, -0.565, 6.034], [-1.956, -5.115, 6.034], [-6.262, -1.71, 6.034], [-6.262, -6.26, 6.034], [-3.867, -1.845, 6.2], [-3.867, -6.395, 6.2], [-8.173, -0.43, 6.2], [-8.173, -4.98, 6.2], [-4.717, -2.724, 7.527], [-4.717, -7.274, 7.527], [-0.411, -4.101, 7.527], [-0.411, -8.651, 7.527], [-6.681, -3.989, 7.739], [-6.681, -8.539, 7.739], [-2.375, -2.836, 7.739], [-2.375, -7.386, 7.739], [-4.078, -0.557, 8.168], [-4.078, -5.107, 8.168], [-8.384, -1.718, 8.168], [-8.384, -6.268, 8.168], [-1.742, -0.454, 8.35], [-1.742, -5.004, 8.35], [-6.048, -1.82, 8.35], [-6.048, -6.37, 8.35], [-6.866, -2.731, 9.705], [-6.864, -7.275, 9.693], [-2.564, -4.099, 9.698], [-2.56, -8.65, 9.691], [-0.242, -3.986, 9.906], [-0.236, -8.538, 9.896], [-4.549, -2.842, 9.906], [-4.546, -7.387, 9.902], [-6.246, -0.562, 10.324], [-6.245, -5.111, 10.361], [-1.947, -1.718, 10.311], [-1.937, -6.267, 10.326], [-3.897, -0.456, 10.512], [-3.897, -5.006, 10.529], [-8.201, -1.827, 10.526], [-8.196, -6.375, 10.516], [-4.717, -4.121, 11.911], [-4.714, -8.676, 11.877], [-0.438, -2.697, 11.884], [-0.401, -7.262, 11.879], [-2.348, -3.993, 11.992], [-2.344, -8.537, 11.98], [-6.659, -2.833, 12.022], [-6.646, -7.388, 11.986], [-8.363, -0.557, 12.416], [-8.362, -5.109, 12.406], [-4.051, -1.723, 12.42], [-4.041, -6.282, 12.424], [-1.784, -1.715, 12.55], [-1.746, -6.325, 12.573], [-6.07, -0.506, 12.57], [-6.074, -5.047, 12.67], [-10.812, -5.673, 14.702], [-7.214, -4.102, 14.82], [-13.18, -3.901, 14.249], [-10.763, -9.665, 14.585], [-8.882, -7.443, 14.19], [-14.745, -6.414, 14.672], [-9.47, -2.799, 14.239], [-6.65, -10.282, 14.684], [-13.298, -8.612, 14.161], [-12.3, -4.733, 17.083], [-9.334, -3.803, 17.028], [-6.459, -2.645, 17.206], [-12.062, -7.695, 16.802], [-9.111, -6.747, 17.076], [-6.413, -5.598, 17.317], [-12.326, -10.848, 16.748], [-9.071, -9.83, 16.925], [-6.328, -8.558, 17.072], [-10.685, -5.674, 19.499], [-7.814, -4.663, 19.499], [-13.556, -3.652, 19.499], [-10.685, -8.708, 19.499], [-7.814, -7.696, 19.499], [-13.556, -6.685, 19.499], [-10.685, -2.641, 19.499], [-7.814, -10.73, 19.499], [-13.556, -9.719, 19.499], [-12.12, -4.663, 21.956], [-9.25, -3.652, 21.956], [-6.379, -2.641, 21.956], [-12.12, -7.696, 21.956], [-9.25, -6.685, 21.956], [-6.379, -5.674, 21.956], [-12.12, -10.73, 21.956], [-9.25, -9.718, 21.956], [-6.379, -8.707, 21.956]]}, "work_of_adhesion_is_capped": "The calculated work to part is larger than the metal's own work of cohesion, so the work of adhesion is the latter. The work to part is the interface's, and a margin of under about 0.1 J/m² doesn't settle which would break first.", "notes_on_the_results": {"warnings": ["The first layer's atoms have moved sideways against one another by 1.0 Å in rms, so that layer has turned or rearranged under the rest of the film, and the results are for that structure. In PET-MAD this placing takes 1.76 J/m² to part, against a median of 1.76 for all 16."]}, "run_times": ["search of a film's placings with PET-MAD (100 atoms): 111 s on 16 vCPUs (AMD EPYC).", "r²SCAN+rVV10 relaxation of a slab, 5 runs (36 to 100 atoms): 18 to 183 s each on 16 vCPUs (AMD EPYC, Intel Xeon)."]}